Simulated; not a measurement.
{"formula": "Pd2Pt4Sb", "space_group": "P1", "property": "orbital make-up of the electronic states", "method": {"name": "r²SCAN, with Löwdin's projections of the states", "program": "our DFT code", "known_error": "In our tests on 61 crystals, our DFT code and VASP agreed within 0.05 eV on a centre and 1 point on a share nine times in ten, but another choice of orbitals often changes a share by 10 to 60% of itself, and typically moves a centre by 0.1 eV, or by 0.3 for an early metal's d and 0.7 for a metal's p."}, "notes": ["Our DFT code projects the states on free atoms' orbitals, made orthogonal by Löwdin's method, and our own script averages over energy, so counts and shares are approximate.", "A shell's centre is the mean energy of the middle 80% of its filled states, over all its element's atoms, and its marks are the means around their 10% and 90% points. Its count includes its share of the bonds, so a formally empty shell has one too.", "Energies are from the Fermi level, and states are counted down to −12 eV, or −17 for Sb 5s and Sb 5p. A shell may have gaps between its marks, so its centre is a mean and needn't be a level. Weight in a distant band can pull a mark far out, and the centre too.", "Densities of states are of both spins, and are converged to about 5%, except beside narrow peaks and in dips. Those at the Fermi level are averaged over about 0.1 eV, so beside a steep edge they take in its tail.", "The rest of the states lies in shells that aren't named, such as most elements' outer s, or in no orbital, as between the atoms. Most metals' empty p shells aren't projected on, so their neighbours' counts and shares take in part of that weight.", "These states are calculated without spin–orbit coupling, which would split Pt 5d and Sb 5p."], "values": {"filled_shells": {"Pd 4d": {"electrons_per_atom": 9.3, "centre_eV": -2.76, "lower_mark_eV": -5.1, "upper_mark_eV": -0.7}, "Pt 5d": {"electrons_per_atom": 9.0, "centre_eV": -3.2, "lower_mark_eV": -5.7, "upper_mark_eV": -0.7}, "Sb 5s": {"electrons_per_atom": 1.6, "centre_eV": -10.59, "lower_mark_eV": -12.1, "upper_mark_eV": -2.6}, "Sb 5p": {"electrons_per_atom": 3.0, "centre_eV": -5.53, "lower_mark_eV": -7.6, "upper_mark_eV": -1.9}}, "states_at_the_fermi_level_per_eV_per_atom": 0.8, "mean_states_per_eV_per_atom_in_ranges_from_the_fermi_level": {"−1.5 to 0 eV": 1.23, "−0.3 to 0 eV": 1.1, "0 to 0.3 eV": 0.59, "0 to 1.5 eV": 0.44}, "shares_at_the_fermi_level_percent": {"Pt 5d": 64, "Pd 4d": 23, "Sb 5p": 4, "Sb 5s": 2, "the rest": 7}, "states_at_the_fermi_level_per_eV_per_atom_of_its_element": {"Pd 4d": 0.66, "Pt 5d": 0.89, "Sb 5s": 0.13, "Sb 5p": 0.24}}, "structure": {"cell": {"a": 5.705, "b": 6.208, "c": 7.44, "alpha": 103.37, "beta": 111.91, "gamma": 103.62}, "sites": [["Pd", "1a", 0, 0, 0], ["Pd", "1a", 0.0734, 0.5668, 0.8701], ["Pd", "1a", 0.3507, 0.8439, 0.2925], ["Pd", "1a", 0.8481, 0.8548, 0.2779], ["Pt", "1a", 0.1432, 0.14, 0.7075], ["Pt", "1a", 0.2907, 0.2883, 0.4213], ["Pt", "1a", 0.4945, 0.9947, 0.0006], ["Pt", "1a", 0.5689, 0.5657, 0.8496], ["Pt", "1a", 0.6419, 0.1375, 0.7131], ["Pt", "1a", 0.7356, 0.7174, 0.5784], ["Pt", "1a", 0.7873, 0.2764, 0.4347], ["Pt", "1a", 0.908, 0.4194, 0.1446], ["Sb", "1a", 0.2161, 0.7127, 0.5795], ["Sb", "1a", 0.422, 0.4247, 0.137]], "relaxed_in": "r²SCAN", "starting_structure": "a calculated one from the Alexandria database"}, "ground_state": {"method": "r²SCAN", "program": "our DFT code", "energy_above_hull_meV_per_atom": 59, "magnetic_order": "none"}, "notes_on_the_results": {"notes": ["Within 1.5 eV of the Fermi level the density of states, per eV and atom and averaged over about 0.1 eV, is highest (1.39) at the lower end of that range. Within 1.5 eV of the Fermi level it is lowest (0.32) at +1.30 eV."]}, "run_times": {"this_property": ["Our DFT code, r²SCAN single point with density of states (14 atoms, 294 k-points, 1,560-point k-mesh for the density of states): 10 min on 16 vCPUs (Intel Xeon)."]}}